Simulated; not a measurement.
{"formula": "CuZnGaSe3", "space_group": "Cm", "property": "point defect", "of": {"defect": "Se vacancy", "site": ["Se", "2a", 0.4996, 0, 0.763]}, "method": {"name": "HSE06 supercell at one k-point, with the atoms held where r²SCAN left them after a search in PBEsol, and corrected for its size", "program": "VASP 6.6.1, with our DFT code for the band gap and the permittivities, and pydefect 0.10.1 for the correction", "known_error": "Seven anion vacancies' levels were 0.5 eV from measured ones on average."}, "notes": ["The remaining notes are on the crystal's structure and ground state.", "r²SCAN puts Cu's and Ag's filled d levels too high, so such a compound's gap is typically 0.6 to 1.1 eV too narrow, and can close."], "caution": "Some of these results are doubtful; see the notes after them.", "structure": {"cell": {"a": 13.153, "b": 3.971, "c": 5.63, "beta": 115.33}, "sites": [["Cu", "2a", 0, 0, 0], ["Zn", "2a", 0.3358, 0, 0.3422], ["Ga", "2a", 0.6635, 0, 0.6838], ["Se", "2a", 0.1636, 0, 0.4212], ["Se", "2a", 0.4996, 0, 0.763], ["Se", "2a", 0.8347, 0, 0.0857]], "relaxed_in": "r²SCAN", "starting_structure": "a calculated one from the Materials Project"}, "values": {"host_band_gap_eV": 1.19, "further_charges_may_be_stable": true}, "ground_state": {"method": "r²SCAN", "program": "our DFT code", "energy_above_hull_meV_per_atom": 15, "magnetic_order": "none"}, "notes_on_the_results": {"notes": ["Charges from +2 to 0 were calculated, in a supercell of 48 atoms whose images lie 9.7 Å apart. There, at one mean-value k-point, away from Γ, VASP relaxed nine defect structures with PBEsol, and then, with r²SCAN, the best at each charge that the defect held. A relaxation stops, often at its first step in the second functional, once it is predicted to gain under 4 meV more in the first or 8 meV in the second, and that gain is counted. One that runs out of steps may have up to 50 meV left. The size correction (after Kumagai and Oba) uses a static permittivity of 10.3 to 10.9 by axis, from our DFT code's perturbation theory with r²SCAN. That functional gives this crystal a direct gap of only 0.43 eV, so the permittivity is a rough one, from a coarse k-mesh that avoids the points of high symmetry. Of three sites it is on the one that is lowest at a charge of +2, by 0.16 and 0.30 eV in PBEsol. Its other charges were started only there, and on another site its levels may differ.", "VASP then ran HSE06 on three of the defect's structures and on the perfect cell, with the atoms held. Those are the states that were stable in r²SCAN or might become so, and the hybrid hasn't tested any other charge. The valence-band top is the perfect cell's highest level, moved by r²SCAN's step from its k-point to the true top, and the gap of 1.2 eV is HSE06's by our DFT code.", "As the Fermi level rises through the gap, the defect's charge goes from +2 to 0. (+2/0) lies 0.26 eV above the valence-band top and 0.93 eV below the conduction-band bottom. It takes more than one electron at once (negative U), and there the charge +1 lies 0.62 eV higher. No negative state was found to be stable in the gap.", "Counting from the valence-band top, the study from r²SCAN's energies, in the same gap, has (+2/0) at 0.17 eV.", "At a charge of +2, its nearest Ga (at first 2.38 Å away) moves about 0.65 Å outwards, its 2 nearest Cu (at first 2.39 Å away) move about 0.6 Å outwards, and its nearest Zn (at first 2.43 Å away) moves about 0.65 Å outwards. At a charge of 0, its nearest Ga (at first 2.38 Å away) moves about 0.75 Å inwards, its 2 nearest Cu (at first 2.39 Å away) move about 0.45 Å outwards, and its nearest Zn (at first 2.43 Å away) moves about 0.05 Å outwards.", "No run was made at a negative charge, since the search stops where PBEsol shows no level of the defect's own for more electrons, so such a state isn't ruled out. That near the valence-band top, and at so high a charge, (+2/0) may not lie in the gap at all, given the error of the correction for the cell's size. Not every starting structure settled in the search for a distortion that traps an electron at a charge of +2, so a lower state at a charge of +1 may have been missed."]}, "run_times": {"this_property": ["Our DFT code, r²SCAN single point (6 atoms, 64 k-points): 9 s on 4 vCPUs (AMD EPYC).", "Our DFT code, HSE06 single point with band energies (6 atoms, 135 k-points, bands at 3 k-points): 2.0 min on 16 vCPUs (AMD EPYC).", "Our DFT code, r²SCAN single point with band energies (6 atoms, 135 k-points, bands at 4 k-points): 13 s on 4 vCPUs (AMD EPYC).", "Our DFT code, r²SCAN DFPT permittivity and Born charges with their ground state (6 atoms, 72 k-points): 1.7 min on 16 vCPUs (AMD EPYC).", "Our DFT code, r²SCAN DFPT Γ-point phonons with their ground state (6 atoms, 72 k-points): 6.8 min on 16 vCPUs (AMD EPYC).", "pydefect, finite-size charge corrections, 13 runs: 2 to 3 s each on 4 vCPUs, summing to 30 s.", "Its runs, timed or not, include those on the perfect crystal, and the semilocal search for the defect's structures."]}}